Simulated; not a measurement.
{"formula": "La2NiO3F2", "space_group": "Cccm", "property": "altermagnetism and spin splitting", "method": {"name": "r²SCAN+U (U = 2.4 eV on Ni)", "program": "dft", "known_error": "Its classing of a given order agreed with a second analysis for all 137 antiferromagnets in our tests, and r²SCAN overstated the largest splitting by 40% in the one metal that we set against photoemission (Yang et al., arXiv:2405.12575)."}, "notes": ["These values belong to the calculated collinear order, which may well not be the real one, and another order would have others.", "In the calculated order, spins are opposed in all of the Ni–Ni pairs at 4.05 Å and in none at 5.65 Å. The real crystal's pattern can be another.", "A mean splitting is over a k-mesh with points where symmetry allows no splitting, which in our tests made it typically 5% too low, and can hide most of a small one.", "The remaining notes are on the crystal's structure and ground state.", "In our tests on oxides of divalent Mn or Ni, the gap in r²SCAN with a U was mostly too narrow, by up to 1.8 eV.", "r²SCAN+U can choose the wrong magnetic order, or give one to a crystal that really has none."], "structure": {"cell": {"a": 5.802, "b": 12.98, "c": 5.65}, "sites": [["La", "8l", 0.2153, 0.8912, 0], ["Ni", "4e", 0.25, 0.25, 0], ["O", "4a", 0, 0, 0.25], ["O", "8h", 0, 0.2265, 0.25], ["F", "8l", 0.1381, 0.4094, 0]], "relaxed_in": "r²SCAN+U (U = 2.4 eV on Ni)", "starting_structure": "a calculated one from the Open Quantum Materials Database"}, "values": {"is_altermagnet": true, "largest_spin_moment_within_a_sphere_μB": 1.67, "wave_type": "d", "mean_splitting_in_the_top_1_eV_of_filled_states_eV": 0.016, "mean_splitting_in_the_bottom_1_eV_of_empty_states_eV": 0.022, "largest_splitting_in_those_filled_states_eV": 0.217, "is_clearly_below_other_sorts_of_order": false, "best_other_order_less_best_altermagnet_meV_per_magnetic_atom": -0.2}, "ground_state": {"method": "r²SCAN+U", "program": "dft", "energy_above_hull_meV_per_atom": 108, "magnetic_order": "antiferromagnetic"}, "notes_on_the_results": {"notes": ["It is an altermagnet, of d-wave type. No translation or inversion takes one spin's atoms to the other's, but a twofold rotation does. So the two spins' bands are split, with a sign that changes across two surfaces through Γ. Of the orders that were searched, the best that isn't an altermagnet lies within 0.5 meV per Ni of it, which is too close to rank. That compares the best order of each sort on the structure and k-points of the search's rougher runs, and so leaves out what each gains by relaxing. Some planes of its magnetic atoms lie 6.5 Å apart, and with the spins reversed in every other period across those it would be no altermagnet. With no atom moved, that order lies within 0.5 meV per Ni of it, which is too close to rank. The energy that is given for the best other order counts that one too.", "The splittings leave out spin–orbit coupling, and are between each band and the same band of the other spin at its k-point. The largest splitting found in the top 1 eV of the filled states is 0.22 eV, between −1.18 and −0.97 eV from the valence top, at the zone-boundary point k = (0.5, 0.5, 0). Bands are paired in order of energy, which understates a splitting where they cross. Here k is in the reciprocal axes of the conventional cell."]}, "run_times": {"this_property": ["r²SCAN+U single point, 2 runs (spin-polarised): 20 s (16 atoms, 48 k-points) and 30 s (32 atoms, 24 k-points) on 4 vCPUs (AMD EPYC)."]}}